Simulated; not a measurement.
{"formula": "Rb2YP2S7", "space_group": "C2", "property": "relaxed structure and formation energy", "method": {"name": "r²SCAN+rVV10", "program": "dft"}, "notes": ["A learned potential took the relaxation's first steps, and DFT finished it. No distortion of lower symmetry was looked for, except any that an order of spins or orbitals brings, so the crystal may be unstable against one.", "The hull is built from a list of measured and predicted phases of these elements, in the same method. Most of those were relaxed by a learned potential and then loosely by DFT, which in a few left the potential's cell as it was.", "In our tests the cohesive energies of 22 transition metals missed by 0.4 eV per atom on average, and a compound carries its elements' errors in proportion.", "A label such as Rb1 counts that element's sites, in the structure's order.", "Our list of phases has no other structure of this formula, so none was compared.", "The gap in r²SCAN+rVV10 is typically 20 to 30% too narrow, by our tests."], "structure": {"cell": {"a": 20.6, "b": 6.769, "c": 9.292, "beta": 108.96}, "sites": [["Rb", "4c", 0.0191, 0, 0.2596], ["Rb", "4c", 0.1962, 0.4952, 0.3401], ["Y", "4c", 0.1554, 0.5226, 0.8402], ["P", "4c", 0.0492, 0.5007, 0.4758], ["P", "4c", 0.1659, 0.9844, 0.052], ["S", "4c", 0.0219, 0.4956, 0.25], ["S", "4c", 0.0998, 0.7488, 0.5791], ["S", "4c", 0.1025, 0.2635, 0.5889], ["S", "4c", 0.1013, 0.7509, 0.0259], ["S", "4c", 0.1082, 0.2343, 0.0035], ["S", "4c", 0.224, 0.9278, 0.914], ["S", "4c", 0.2334, 0.996, 0.2699]], "relaxed_in": "r²SCAN+rVV10", "before_relaxation": {"source": "a guess, made by putting other elements into another crystal's structure, and relaxing or resizing it with learned potentials", "space_group": "C2", "cell": {"a": 21.325, "b": 6.792, "c": 9.425, "beta": 109.57}, "sites": [["Rb", "4c", 0.0149, 0, 0.2601], ["Rb", "4c", 0.1906, 0.4926, 0.3379], ["Y", "4c", 0.1576, 0.5215, 0.8394], ["P", "4c", 0.0483, 0.5022, 0.4779], ["P", "4c", 0.1681, 0.9856, 0.0494], ["S", "4c", 0.0237, 0.4972, 0.2548], ["S", "4c", 0.0984, 0.7482, 0.5819], ["S", "4c", 0.1015, 0.2671, 0.5903], ["S", "4c", 0.1052, 0.7521, 0.0218], ["S", "4c", 0.1122, 0.2356, 0.0028], ["S", "4c", 0.2237, 0.9346, 0.9126], ["S", "4c", 0.2347, 0.9937, 0.2655]]}}, "values": {"formation_energy_eV_per_atom": -1.231, "energy_above_hull_meV_per_atom": 0, "cohesive_energy_eV_per_atom": 4.12, "band_gap_eV": 2.52, "gap_is_direct": false, "least_direct_gap_eV": 2.54, "density_g_per_cm3": 2.96, "volume_Å3_per_atom": 25.53, "magnetic_order": "none", "dimensions_of_bonding": 3, "is_polar": true, "nearest_neighbours_Å": {"P–S": 1.99, "Y–S": 2.78, "Rb–S": 3.32}, "neighbours": {"Rb1": "10 S at 3.35 to 3.79 Å [1 more S at 4.39 Å]", "Rb2": "9 S at 3.32 to 3.83 Å [2 more S at 4.35 to 4.38 Å]", "Y": "8 S (7 at 2.78 to 3.06 and 1 at 3.48 Å)", "P1": "3 S (1 at 1.99, 1 at 2.03 and 1 at 2.04 Å) and 1 P at 2.21 Å", "P2": "4 S (2 at 2.03 and 2 at 2.05 Å)", "S1": "1 P at 1.99 Å, 3 Rb (1 at 3.36, 1 at 3.41 and 1 at 3.42 Å) and 1 Y at 3.48 Å", "S2, S3, S4, S5 and S7": "1 P at 2.03 to 2.05 Å, 1 Y at 2.78 to 2.84 Å and 3 Rb at 3.35 to 3.83 Å", "S6": "1 P at 2.05 Å, 2 Y at 2.85 and 3.06 Å and 1 Rb at 3.32 Å"}, "shortest_distances_of_other_pairs_Å": {"Y–P": 3.38, "Rb–P": 3.64}, "lowest_mixture_of_other_formulas": [{"formula": "Rb3YP2S8", "space_group": "P2_1", "share_of_atoms": 0.583, "formation_energy_eV_per_atom": -1.269, "structure_is_by_analogy": true}, {"formula": "RbYP2S6", "space_group": "P-1", "share_of_atoms": 0.417, "formation_energy_eV_per_atom": -1.139, "structure_is_by_analogy": true}], "energy_above_that_mixture_meV_per_atom": -16}, "notes_on_the_results": {"notes": ["Through its 8 S, Y shares edges with 3 P, and corners with 2 Y and 2 P. Through its 3 S, P1 shares an edge with 1 Y, and a corner with 1 Y. Through its 4 S, P2 shares edges with 2 Y, and a corner with 1 Y. That count leaves out Rb.", "The formation energy is relative to bcc Rb, hcp Y (ferromagnetic in r²SCAN+rVV10, unlike the real metal; the moments lower that metal by about 40 meV per Y atom), black P (measured enthalpies usually start from red P or else from white P, which lies higher) and orthorhombic S₈.", "No moments survive from a start with parallel spins.", "The band gap is indirect, from a point near k = (0.28, 0, −0.5) to a point near k = (0.81, 0, −0.55). At their nearest, the two edges' k-points lie 0.16 Å⁻¹ apart. The least direct gap lies at a point near k = (0.5, 0, −0.5). Here k is in the reciprocal axes of the conventional cell."], "on_the_method": {"known_error": "On compounds with a large volume per atom in our tests, it missed measured formation enthalpies by 0.06 eV per atom and volumes by 1.7% on average. Its competing phases and elements may have used any of our builds. Put on one zero, their energies agreed within 0.13 meV per atom in nine of ten, but about one magnetic run in fifty ended in another state."}}, "run_times": {"relaxation_and_ground_state": ["The learned potential PET-MAD, first guess at the structure, which DFT may not use (24 atoms): 17 s on 4 vCPUs (AMD EPYC).", "r²SCAN+rVV10 single point, 2 runs (24 atoms): 10 s (16 k-points, spin-polarised) and 11 s (64 k-points) on 16 vCPUs (AMD EPYC).", "r²SCAN+rVV10 relaxation (24 atoms, 16 k-points, 7 steps): 13 s on 16 vCPUs (AMD EPYC).", "r²SCAN+rVV10 single point with band energies, 3 runs (24 atoms, 16 k-points): from 17 s (bands at 52 k-points) to 29 s (bands at 44 k-points) on 16 vCPUs, summing to 69 s.", "Together these used 29 vCPU-minutes."]}}